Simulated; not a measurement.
{"fragment": "CH3NCH", "formula": "C2H4N", "face": "NiSi(010)", "about": "Part of a network of reactions for the thermal atomic layer deposition of NiSi on itself. The slab was cut from the crystal at rev-vdW-DF2's lattice (a = 5.156, b = 3.364, c = 5.600 Å), and is 6.7 Å thick, with its lowest 40% of atoms held and Ni and Si outermost. In rev-vdW-DF2 its surface energy is 16% above that of the lowest face that was tried, (111), at chemical potentials midway between those of the film's equilibria with its two neighbouring solids. In rev-vdW-DF2's tests of this slab with Cl, CO and an adatom, a finer k-mesh than the energies' moved an energy of adsorption by up to 0.01 eV (0.9%), a wider cell (where the site was the same) by 0.05 eV (3.9%), and more held layers by 0.03 eV (2.3%), where the percentages are of those energies' mean size. Large adsorbates in the wide cell also shift the top atoms sideways, by up to 0.5 Å, which those tests don't cover. ", "method": "Plane-wave PAW DFT. rev-vdW-DF2 made the structures and vibrations, from starts that learned potentials proposed, and r²SCAN+rVV10, optB88-vdW and RPBE are single points on those structures. optB88-vdW is close kin to rev-vdW-DF2, so their agreement shows little, and RPBE has no dispersion, so it binds large fragments too weakly. A star marks what is adsorbed. Each fragment is alone in its cell on a clean face, where a film that grows is crowded and rough. Energies are electronic, with no zero-point energy unless they say so. The slab is Ni40Si40, with its lowest 32 atoms held, in a cell of 1.16 nm² by 22.5 Å, with a dipole correction. Its k-mesh is 2×2 shifted for structures and 3×3 shifted for energies, which are extrapolated from a Gaussian smearing of 0.2 eV. Each energy had a search for lower electronic states. rev-vdW-DF2's also tested for a magnet, and the other methods have spin only where it found one. Free molecules and solids were relaxed in rev-vdW-DF2 too, in cells and meshes of their own, and each method has one cutoff for them and the slab. Atoms count as bonded within 1.22 times the sum of their covalent radii plus 0.1 Å, and hollows of different stacking aren't told apart. Wavenumbers are with the slab held still, so by the reduced mass the stretch of a bond to one of its atoms is too low, by up to about half where that atom is much the lighter.", "search": "The learned potential PET-MAD relaxed 112 starts, which were made by docking it at random sites. It then tried 64 changes to the lowest. Another learned potential relaxed 144 more starts. DFT relaxed 3 of the proposed structures.", "known_errors": ["Against 9 binding energies of H, O and small molecules on Ru, Rh and Ir, derived from measurements, the mean absolute error was 0.33 eV (29% of the mean size) in rev-vdW-DF2, 0.49 (43%) in r²SCAN+rVV10, 0.33 (29%) in optB88-vdW and 0.29 (25%) in RPBE. In rev-vdW-DF2, all of them were too strong. RPBE's error is mostly that of NH₃ and two alkanes, which it binds too weakly or not at all. In rev-vdW-DF2, 7 differences between them of over 0.2 eV (0.61 on average) were 25% off, and 100% had the right sign. So rev-vdW-DF2 missed our pass mark (0.2 eV and 25%, with differences under 50% off and 85% right in sign). Trends between faces are barely tested. No measured case had a halogen, a precursor or a large ligand, or was on Mo or a compound.", "A random 75 early fragments were searched again, about three times as hard and from another seed. In rev-vdW-DF2 that found a state over 0.1 eV lower (3% of a mean formation energy) in 6 of them, by at most 0.8 eV. The larger ones among them had had about 50 to 65 starts on PET-MAD, where later ones have 112."], "first_starts_that_became_something_else_on_PET-MAD": {"CH3NC* + H*": 1}, "formation_energy_eV": {"reaction": "2 CH4(g) + NH3(g) → CH3NCH* + 3.5 H2(g)", "rev-vdW-DF2": 1.35, "r²SCAN+rVV10": 1.48, "optB88-vdW": 1.28, "RPBE": 2.36, "range": "1.08 eV, 67% of their mean size (0.20 eV without RPBE)", "signs": "agree"}, "in_rev-vdW-DF2": {"bonded": "C to 1 Si; N to 1 Si", "bonds_to_the_slab_Å": {"C1–Si(s)": [1.89], "N3–Si(s)": [1.87]}, "own_bonds_Å": {"C1–H2": 1.1, "C1–N3": 1.32, "N3–C4": 1.46, "C4–H5": 1.1, "C4–H6": 1.1, "C4–H7": 1.1}, "bader_charge_e": -0.99, "bader_charges_e": {"C1": -0.07, "H2": 0.06, "N3": -1.4, "C4": 0.31, "H5": 0.03, "H6": 0.04, "H7": 0.04}, "work_function_eV": {"clean": 5.01, "with_it": 4.24}, "largest_move_of_a_slab_atom_Å": 0.18, "poses_and_their_eV_above_it_on_the_structures_mesh": [["C to 1 Si; N to 1 Si", 0.0], ["C to 1 Ni and 1 Si; N to 1 Si", 0.02], ["C to 1 Si; N to 1 Si", 0.06]], "structure_Å": "C1 0.00 0.00 1.60; H2 -0.47 0.25 2.57; N3 0.78 -1.06 1.59; C4 0.93 -1.93 2.75; H5 0.60 -1.41 3.66; H6 1.98 -2.24 2.85; H7 0.31 -2.84 2.61; Si(s) -0.49 0.93 0.04; Si(s) 1.61 -1.50 -0.03"}, "run_times": ["a search for a fragment's poses with the learned potential PET-MAD (87 atoms): 696 s on 16 vCPUs (AMD EPYC).", "relaxations with a learned potential, and not DFT (87 atoms): 36 s on one shared H100.", "rev-vdW-DF2 relaxation of a slab, 4 runs (80 to 87 atoms): 40 to 337 s each on 16 vCPUs (AMD EPYC, Intel Xeon).", "rev-vdW-DF2 single point on a slab, with a search for lower electronic states, 4 runs (80 to 87 atoms): 25 to 496 s each on 16 vCPUs (AMD EPYC, Intel Xeon).", "r²SCAN+rVV10 single point on a slab, with a search for lower electronic states, 2 runs (80 to 87 atoms): 110 to 243 s each on 16 vCPUs (AMD EPYC, Intel Xeon).", "optB88-vdW single point on a slab, with a search for lower electronic states, 2 runs (80 to 87 atoms): 48 to 81 s each on 16 vCPUs (Intel Xeon).", "RPBE single point on a slab, with a search for lower electronic states, 2 runs (80 to 87 atoms): 28 to 49 s each on 16 vCPUs (AMD EPYC).", "rev-vdW-DF2 force constants of an adsorbate by finite differences in the DFT code, 2 runs (87 atoms): 636 to 684 s each on 16 vCPUs (Intel Xeon)."]}